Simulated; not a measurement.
{"formula": "Ni4B3", "space_group": "C2/c", "property": "dilute substitutional solute", "of": {"solute": "Cr"}, "method": {"name": "r²SCAN supercell, relaxed in a fixed cell and corrected for its strain", "program": "dft", "known_error": "In pure non-magnetic metals, plain r²SCAN missed 22 measured heats of solution by 0.13 eV on average and up to 0.5, 32 changes of volume by 0.6 Å³ and up to 3.8, with transition metals' the worst, and 18 bindings with a vacancy by 0.07 eV and up to 0.2, and all three heats at saturation were 0.3 to 0.7 eV too high; no compound was checked."}, "notes": ["One atom of Cr took the place of one of Ni or B in a supercell of 84 atoms that repeats every 9.3 Å, and the atoms were relaxed in the fixed cell. Each of four unlike sites was calculated.", "An element's sites are numbered in the order in which the structure lists them."], "structure": {"cell": {"a": 6.302, "b": 4.856, "c": 7.796, "beta": 101.69}, "sites": [["Ni", "8f", 0.0455, 0.2478, 0.4959], ["Ni", "8f", 0.207, 0.4288, 0.7914], ["B", "4e", 0, 0.919, 0.25], ["B", "8f", 0.2353, 0.0759, 0.9399]], "relaxed_in": "r²SCAN", "starting_structure": "a measured one from the Crystallography Open Database"}, "values": {"replaces": "Ni", "site": ["Ni", "8f", 0.0455, 0.2478, 0.4959], "heat_of_solution_from_its_element_eV": -0.05, "chemical_potential_of_the_replaced_atom_for_that_heat_from_its_element_eV": -0.48, "heat_of_solution_at_saturation_eV": 0.73, "change_of_volume_Å3_per_solute_atom": 1.3, "solute_moment_μB": 1.4}, "ground_state": {"method": "r²SCAN", "program": "dft", "energy_above_hull_meV_per_atom": 0, "magnetic_order": "none"}, "notes_on_the_results": {"notes": ["Its heat of solution on Ni1 is −0.05 eV, counted from antiferromagnetic bcc Cr (space group Im-3m), so dissolving it gives off heat. That is for the growth of the host that favours the solute most, with a chemical potential, counted from the element at 0 K, of −0.48 eV for Ni, in equilibrium with solid NiB from the Materials Project. The heat would be 0.24 eV on Ni2, 1.89 eV on B1 and 3.74 eV on B2, in the growth that favours each. So those differences needn't be site preferences. The Cr prefers the site of Ni1 to that of B1 by 2.16 eV where the host is grown poorest in Ni, and the site of Ni1 to that of B1 by 1.78 eV where it is poorest in B. At saturation the heat on Ni1 is 0.73 eV, with chemical potentials, counted from the elements at 0 K, of −0.62 eV for Cr and −0.32 eV for Ni, in equilibrium with solid Ni₂B from the Materials Project and solid CrB from the Materials Project. The higher the heat at saturation, the less dissolves. r²SCAN puts the magnetic metal Cr too low in energy beside many of its compounds, so a heat that is counted from it may be some tenths of an eV too high, above all where the solute loses its moment.", "With the Cr on Ni1, relaxing moves the nearest atoms: 6 B by under 0.01 Å on average; 2 Ni by under 0.01 Å on average. The Cr ends 0.14 Å off the site, and as nearest neighbours has 6 B at 2.08 to 2.33 Å and 5 Ni at 2.51 to 2.58 Å. By the cell's stress and the host's bulk modulus, each atom of Cr would swell the crystal by 1.3 Å³, or 15% of a mean atom's volume. The Cr has a moment of 1.38 μB. A real solute's may fluctuate or be screened, which this calculation can't show, and its size and heat depend on it. The cell has a net moment of 1.92 μB, along the solute's.", "On Ni2 the Cr would change the volume by +1.3 Å³, has a moment of 1.56 μB, and has 5 B at 2.08 to 2.17 Å. On B1 it would change the volume by +7.1 Å³, ends 0.68 Å off the site, has a moment of 2.33 μB, and has 2 B at 2.10 Å and 4 Ni at 2.27 to 2.31 Å. On B2 it would change the volume by +9.1 Å³, has a moment of 1.11 μB, and has 2 B at 1.91 to 2.12 Å and 7 Ni at 2.14 to 2.52 Å.", "No site between the atoms was calculated. Each cell was relaxed again after the Cr had been pushed 0.3 Å off its place, so that no symmetry could hold it. That gained no more than 0.02 eV. A lower form may still have been missed. Zero-point motion and the entropy of vibrations are left out."]}, "run_times": {"this_property": ["Choice of a supercell: 1 s on 16 vCPUs (AMD EPYC).", "r²SCAN single point (14 atoms, 1,296 k-points): 20 s on 16 vCPUs (AMD EPYC).", "r²SCAN single point, 10 runs: from 20 s (14 atoms, 1,296 k-points) to 18 min (84 atoms, 216 k-points, spin-polarised) on 16 vCPUs (AMD EPYC), summing to 78 min.", "r²SCAN relaxation in a fixed cell, 16 runs (84 atoms, 3×3×3 k-mesh): from 77 s (4 steps) to 7.1 min (spin-polarised, 6 steps) on 16 vCPUs, summing to 53 min.", "Together these used 35 vCPU-hours.", "Its runs, timed or not, include those on the perfect crystal, but not any shared ones behind its elements' energies and its competing phases."]}}